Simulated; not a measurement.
{"formula": "C11H17NO9Zn", "space_group": "P1", "property": "band gap under pressure", "method": {"name": "r²SCAN+rVV10, from cells of slightly less and more volume with the shape and atoms relaxed, at 0 K", "program": "dft", "known_error": "In our tests of r²SCAN on nine mostly stiff crystals without moments, the gap's dE/d ln V was on average 1.0 eV from the measured one and its dE/dP 7 meV per GPa, though a soft crystal's error per GPa can be many times that."}, "notes": ["Its molecules, chains or layers are only weakly bound to one another, so the modulus, and any slope per GPa, is rough.", "The remaining notes are on the crystal's structure and ground state.", "The gap in r²SCAN+rVV10 is typically 20 to 30% too narrow, by our tests."], "caution": "Some of these results are doubtful; see the notes after them.", "values": {"gap_slope_with_pressure_meV_per_GPa": -67.8, "gap_slope_with_log_volume_eV": 1.28, "least_direct_gap_slope_with_log_volume_eV": 0.97, "hydrostatic_bulk_modulus_GPa": 18.9}, "structure": {"cell": {"a": 8.612, "b": 9, "c": 9.802, "alpha": 85.94, "beta": 80.64, "gamma": 72.07}, "sites": [["N", "1a", -0.0016, 0.002, 0.0016], ["N", "1a", 0.1811, 0.2469, 0.1106], ["H", "1a", 0.0361, 0.5464, 0.0538], ["H", "1a", 0.0532, 0.9018, 0.2537], ["H", "1a", 0.1297, 0.4006, 0.2709], ["H", "1a", 0.1525, 0.2405, 0.0143], ["H", "1a", 0.1885, 0.6261, 0.7703], ["H", "1a", 0.1673, 0.9136, 0.7009], ["H", "1a", 0.2254, 0.1403, 0.5948], ["H", "1a", 0.2111, 0.734, 0.4205], ["H", "1a", 0.2577, 0.2456, 0.4698], ["H", "1a", 0.3059, 0.5334, 0.6407], ["H", "1a", 0.308, 0.896, 0.5748], ["H", "1a", 0.3489, 0.5982, 0.9262], ["H", "1a", 0.3625, 0.1748, 0.8725], ["H", "1a", 0.5003, 0.6843, 0.4993], ["H", "1a", 0.5005, 0.4248, 0.0998], ["H", "1a", 0.5065, 0.8536, 0.208], ["H", "1a", 0.5187, 0.0638, 0.3258], ["H", "1a", 0.5614, 0.9944, 0.7094], ["H", "1a", 0.5614, 0.3481, 0.592], ["H", "1a", 0.5986, 0.7677, 0.5735], ["H", "1a", 0.603, 0.9204, 0.4124], ["H", "1a", 0.6407, 0.2532, 0.9273], ["H", "1a", 0.677, 0.1173, 0.0681], ["H", "1a", 0.7212, 0.2547, 0.6576], ["H", "1a", 0.7109, 0.6713, 0.0398], ["H", "1a", 0.7542, 0.2782, 0.0559], ["H", "1a", 0.8614, 0.019, 0.8428], ["H", "1a", 0.8672, 0.8997, 0.5626], ["H", "1a", 0.8784, 0.58, 0.1993], ["H", "1a", 0.883, 0.4523, 0.0668], ["H", "1a", 0.9195, 0.6233, 0.5392], ["H", "1a", 0.951, 0.4618, 0.4672], ["H", "1a", 1.0084, 0.9818, 0.5355], ["H", "1a", 0.9876, 0.046, 0.0971], ["Zn", "1a", 0.064, 0.4217, 0.6876], ["Zn", "1a", 0.73, 0.1603, 0.424], ["C", "1a", 0.0632, 0.357, 0.2052], ["C", "1a", 0.1012, 0.8607, 0.9677], ["C", "1a", 0.1532, 0.8002, 0.2163], ["C", "1a", 0.1918, 0.7634, 0.076], ["C", "1a", 0.2425, 0.7047, 0.3123], ["C", "1a", 0.3066, 0.137, 0.1564], ["C", "1a", 0.3183, 0.6277, 0.0345], ["C", "1a", 0.3687, 0.5692, 0.2705], ["C", "1a", 0.4041, 0.531, 0.131], ["C", "1a", 0.4204, 0.026, 0.0526], ["C", "1a", 0.4347, 0.0636, 0.9112], ["C", "1a", 0.4666, 0.4626, 0.3717], ["C", "1a", 0.5202, 0.8838, 0.0988], ["C", "1a", 0.5484, 0.9612, 0.8179], ["C", "1a", 0.6339, 0.7819, 0.0053], ["C", "1a", 0.6501, 0.8201, 0.8644], ["C", "1a", 0.7292, 0.193, 0.9958], ["C", "1a", 0.7779, 0.7133, 0.7639], ["C", "1a", 0.8883, 0.0968, 0.9101], ["C", "1a", 0.9465, 0.2819, 0.2974], ["C", "1a", 0.9574, 0.2122, 0.8184], ["C", "1a", 0.9583, 0.4926, 0.1263], ["O", "1a", 0.0729, 0.2554, 0.8511], ["O", "1a", 0.1198, 0.8101, 0.8483], ["O", "1a", 0.1943, 0.9589, 0.6092], ["O", "1a", 0.2325, 0.5239, 0.7262], ["O", "1a", 0.2461, 0.2414, 0.57], ["O", "1a", 0.3278, 0.1296, 0.28], ["O", "1a", 0.4553, 0.5111, 0.493], ["O", "1a", 0.5112, 0.787, 0.5157], ["O", "1a", 0.5562, 0.3309, 0.3292], ["O", "1a", 0.6244, 0.0105, 0.3603], ["O", "1a", 0.6281, 0.2427, 0.6169], ["O", "1a", 0.7814, 0.7559, 0.6363], ["O", "1a", 0.8732, 0.5906, 0.8078], ["O", "1a", 0.8748, 0.3427, 0.411], ["O", "1a", 0.8907, 0.2707, 0.7143], ["O", "1a", 0.9077, 0.9768, 0.5041], ["O", "1a", 0.9146, 0.1665, 0.2549], ["O", "1a", 1.0076, 0.5273, 0.506]], "relaxed_in": "r²SCAN+rVV10", "starting_structure": "a measured one from the Crystallography Open Database"}, "ground_state": {"method": "r²SCAN+rVV10", "program": "dft", "energy_above_hull_meV_per_atom": 110, "band_gap_eV": 3.41, "magnetic_order": "none"}, "notes_on_the_results": {"notes": ["With 2% less and more volume (steps of 0.02 in ln V), and the shape and atoms relaxed, the pressure changes by +0.39 and −0.36 GPa, which is a bulk modulus of 18.9 GPa. Each 1% of volume changes a by 0.72%, b by 0.05% and c by 0.27%, and the angles too.", "The r²SCAN+rVV10 gap changes by −26 meV when squeezed and by +25 meV when stretched, so dE/d ln V is 1.28 eV and dE/dP is −67.8 meV per GPa.", "The least direct gap changes by −18 meV when squeezed and by +20 meV when stretched, so its dE/d ln V is 0.97 eV and its dE/dP is −51.3 meV per GPa.", "A slope of under 1 eV in the volume is within the method's error, so even its sign is unsure."]}, "run_times": {"this_property": ["r²SCAN+rVV10 relaxation in a fixed cell, 11 runs (78 atoms, 64 k-points): from 67 s (1 step) to 7.6 min (8 steps) on 16 vCPUs, summing to 48 min.", "r²SCAN+rVV10 single point with band energies, 3 runs (78 atoms, 18 k-points, bands at 64 k-points): 57 to 65 s each on 16 vCPUs (AMD EPYC), summing to 3.0 min.", "Together these used 14 vCPU-hours."]}}